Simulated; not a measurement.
{"series": "Cu(hfac)(cod)* → Cu(cyclo[CH2CH2CHCHCH2CHCHCH])(hfac)* + H* (cod is 1,5-cyclooctadiene, C8H12) (hfac is hexafluoroacetylacetonate, C5HO2F6), on the clean faces of conductors", "what_changes": "the face", "about": "These values are gathered from the members' own records, and the series may have further members that aren't given here. A pair of members is compared in the methods that have both. The methods disagree on it if two put it in opposite orders, each by more than any stated margin, and it's otherwise too close to tell if one is within that margin. Signs are counted likewise. A percentage is null where the mean size is within the margin. Agreement between methods doesn't show that they're right.", "quantities": [{"quantity": "the reaction's energy, in eV", "methods_and_checks": ["Plane-wave PAW DFT. rev-vdW-DF2 made the structures and vibrations, from starts that learned potentials proposed, and r²SCAN+rVV10, optB88-vdW and RPBE are single points on those structures. optB88-vdW is close kin to rev-vdW-DF2, so their agreement shows little, and RPBE has no dispersion, so it binds large fragments too weakly. A star marks what is adsorbed. Each fragment is alone in its cell on a clean face, where a film that grows is crowded and rough. Energies are electronic, with no zero-point energy unless they say so. Against 9 binding energies of H, O and small molecules on Ru, Rh and Ir, derived from measurements, the mean absolute error was 0.33 eV (29% of the mean size) in rev-vdW-DF2, 0.49 (43%) in r²SCAN+rVV10, 0.33 (29%) in optB88-vdW and 0.29 (25%) in RPBE. In rev-vdW-DF2, all of them were too strong. RPBE's error is mostly that of NH₃ and two alkanes, which it binds too weakly or not at all. In rev-vdW-DF2, 7 differences between them of over 0.2 eV (0.61 on average) were 25% off, and 100% had the right sign. So rev-vdW-DF2 missed our pass mark (0.2 eV and 25%, with differences under 50% off and 85% right in sign). Trends between faces are barely tested. No measured case had a halogen, a precursor or a large ligand, or was on Mo or a compound. In all 26 whole reactions that were checked against tabulated enthalpies (of metal halides, carbonyls and RuO₄), all four methods put the way from the gaseous precursor to the film too far uphill, by a mean 1.6 to 1.9 eV a molecule (47% to 57% of the mean size). Their spread doesn't show this error, and how it's shared among the steps is unknown."], "members": [{"member": "Cu(111)", "note": "Cu(hfac)(cod)* is taken as it lands from the gas, with no full bond from its Cu to the slab. A form with one may be much lower, and may be the one in which it lands on another face.", "rev-vdW-DF2": 0.44, "r²SCAN+rVV10": 0.13, "optB88-vdW": 0.51, "RPBE": 1.18}, {"member": "η₂-CuAl(001)", "note": "Cu(hfac)(cod)* is taken as it lands from the gas, with no full bond from its Cu to the slab. A form with one may be much lower, and may be the one in which it lands on another face. ", "rev-vdW-DF2": -0.31, "r²SCAN+rVV10": -0.21, "optB88-vdW": -0.4, "RPBE": 0.14}, {"member": "θ-CuAl₂(001)", "note": "Cu(cyclo[CH2CH2CHCHCH2CHCHCH])(hfac)* has a pose 0.33 eV lower in rev-vdW-DF2 that counts as broken, though its Cu–O distance is only 2.41 Å, so its energy depends on where a bond is taken to end.", "rev-vdW-DF2": -0.07, "r²SCAN+rVV10": 0.01, "optB88-vdW": -0.11, "RPBE": -0.04}, {"member": "θ-CuAl₂(101)", "rev-vdW-DF2": 0.23, "r²SCAN+rVV10": -0.01, "optB88-vdW": 0.3, "RPBE": 0.4}], "agreement": {"margin": 0.05, "all methods but RPBE": {"on_each_member's_sign": {"agree": 2, "disagree": 0, "too_close_to_tell": 2}, "on_each_pair's_order": {"agree": 5, "disagree": 0, "too_close_to_tell": 1}}, "all methods": {"on_each_member's_sign": {"agree": 1, "disagree": 1, "too_close_to_tell": 2}, "on_each_pair's_order": {"agree": 4, "disagree": 1, "too_close_to_tell": 1}}, "r²SCAN+rVV10 against rev-vdW-DF2": {"on_each_member's_sign": {"agree": 2, "disagree": 0, "too_close_to_tell": 2}, "on_each_pair's_order": {"agree": 5, "disagree": 0, "too_close_to_tell": 1}, "mean_difference": -0.0925, "mean_absolute_difference_as_percent_of_the_mean_size": 69.5, "mean_absolute_difference_in_changes_between_members_as_percent_of_their_mean_size": 60.8}, "optB88-vdW against rev-vdW-DF2": {"on_each_member's_sign": {"agree": 4, "disagree": 0}, "on_each_pair's_order": {"agree": 6, "disagree": 0}, "mean_difference": 0.0025, "mean_absolute_difference_as_percent_of_the_mean_size": 25.7, "mean_absolute_difference_in_changes_between_members_as_percent_of_their_mean_size": 23.1}, "RPBE against rev-vdW-DF2": {"on_each_member's_sign": {"agree": 2, "disagree": 1, "too_close_to_tell": 1}, "on_each_pair's_order": {"agree": 5, "disagree": 1}, "mean_difference": 0.348, "mean_absolute_difference_as_percent_of_the_mean_size": 132.4, "mean_absolute_difference_in_changes_between_members_as_percent_of_their_mean_size": 94.5}}}, {"quantity": "the barrier, as the rise from the reactants to the highest of them, the top and the products, in eV", "methods_and_checks": ["Plane-wave PAW DFT. rev-vdW-DF2 made the structures and vibrations, from starts that learned potentials proposed, and r²SCAN+rVV10, optB88-vdW and RPBE are single points on those structures. optB88-vdW is close kin to rev-vdW-DF2, so their agreement shows little, and RPBE has no dispersion, so it binds large fragments too weakly. A star marks what is adsorbed. Each fragment is alone in its cell on a clean face, where a film that grows is crowded and rough. Energies are electronic, with no zero-point energy unless they say so. Against 15 barriers of small molecules on Ru, Rh, Ir and NiAl, derived from measurements (three are those of functionals that match molecular beams, one of them RPBE), the mean absolute error was 0.41 eV (46% of the mean size) in rev-vdW-DF2, 0.50 (55%) in r²SCAN+rVV10, 0.35 (39%) in optB88-vdW and 0.16 (18%) in RPBE. On average rev-vdW-DF2 put the 7 from the gas 0.56 eV (77%) too low, the 5 splittings on the surface 0.29 eV (31%) too low and the 3 recombinations 0.28 eV (22%) too high. In rev-vdW-DF2, 29 differences between them of over 0.2 eV (0.87 on average) were 58% off, and 86% had the right sign. So rev-vdW-DF2 missed our pass mark (0.2 eV and 25%, with differences under 50% off and 85% right in sign). RPBE met it. Trends between faces are barely tested. No measured case had a halogen, a precursor or a large ligand, or was on Mo or a silicide. In all 26 whole reactions that were checked against tabulated enthalpies (of metal halides, carbonyls and RuO₄), all four methods put the way from the gaseous precursor to the film too far uphill, by a mean 1.6 to 1.9 eV a molecule (47% to 57% of the mean size). Their spread doesn't show this error, and how it's shared among the steps is unknown."], "members": [{"member": "Cu(111)", "note": "Cu(hfac)(cod)* is taken as it lands from the gas, with no full bond from its Cu to the slab. A form with one may be much lower, and may be the one in which it lands on another face. ", "rev-vdW-DF2": 0.97, "r²SCAN+rVV10": 0.88, "optB88-vdW": 0.97, "RPBE": 1.43}, {"member": "η₂-CuAl(001)", "note": "Cu(hfac)(cod)* is taken as it lands from the gas, with no full bond from its Cu to the slab. A form with one may be much lower, and may be the one in which it lands on another face. On PET-MAD the molecule broke as it landed in 25 of 112 tries, so it probably also has a faster way to split than this one.", "rev-vdW-DF2": 0.73, "r²SCAN+rVV10": 0.77, "optB88-vdW": 0.78, "RPBE": 1.11}, {"member": "θ-CuAl₂(001)", "note": "Cu(cyclo[CH2CH2CHCHCH2CHCHCH])(hfac)* has a pose 0.33 eV lower in rev-vdW-DF2 that counts as broken, though its Cu–O distance is only 2.41 Å, so its energy depends on where a bond is taken to end. On PET-MAD the molecule broke as it landed in 19 of 112 tries, so it probably also has a faster way to split than this one.", "r²SCAN+rVV10": 1.51, "optB88-vdW": 1.21, "RPBE": 1.05}, {"member": "θ-CuAl₂(101)", "note": "Further bonds part past its top. On PET-MAD the molecule broke as it landed in 14 of 112 tries, so it probably also has a faster way to split than this one.", "rev-vdW-DF2": 1.36, "r²SCAN+rVV10": 1.39, "optB88-vdW": 1.42, "RPBE": 1.41}]}]}